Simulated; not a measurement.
{"stack_from_the_bottom_up": "V(110) | Ir(111)", "subject": "The electrical resistance and the adhesion of a clean, sharp join of two conductors, as at the floor of a via in a chip's wiring.", "series": ["Sharp joins with V(110) (what changes is the other conductor, and with it the match of the lattices)", "Sharp joins with Ir(111) (what changes is the other conductor, and with it the match of the lattices)"], "method": {"structure": "Plane-wave PAW r²SCAN in our DFT code, at 0 K, with a smooth cutoff centred on 570 eV and no spin–orbit coupling. The slab has 145 atoms and 92 Å², with vacuum beyond it and a dipole correction. Its crystals share one plane lattice, at which each bulk was relaxed along the normal. Each lead's outer planes keep that bulk's spacing, and the upper ones move as one block. The rest was relaxed with 8 k-points in the plane and 0.2 eV of Gaussian smearing, with spin. The candidate forms were ranked without spin, and only the lowest few were tried with it.", "search": "The learned potentials PET-MAD-XS and PET-MAD proposed forms, in 360 relaxations and short anneals. Those varied each crystal's translation and twin, and the number of each lead's atoms at its face (by whole formula units), which come from or go to its bulk. 2 of 2 independent searches ended within 0.01 J/m² of PET-MAD's lowest. r²SCAN relaxed 3 forms, and the lowest that kept both leads' crystals whole is given. The faces, their terminations and orientation, and the repeat were chosen, and not searched. The interfaces were kept sharp, so mixing and reaction weren't tried.", "resistance": "Landauer transmission at zero bias between two semi-infinite perfect crystals, from plane-wave PAW DFT in our DFT code, in r²SCAN, PBEsol, LAK (the meta-GGA of Lebeda, Aschebrock and Kümmel) and PBEsol+SOC (with spin–orbit coupling), all on one structure. The junction's potential comes from a slab of 290 atoms, with about 15 Å or more of each crystal, k-points that span 38 Å or more, a Gaussian smearing of 0.1 eV and no search for lower electronic states. Each crystal's potential comes from a bulk run of its own. The plane waves fade out smoothly around 570 eV in r²SCAN, 360 eV in PBEsol, 570 eV in LAK and 360 eV in PBEsol+SOC. The conductance per area, G, is averaged over the electrons' energies at 300 K, with the atoms at rest, and is summed over 58 inequivalent k-points in r²SCAN, on a fixed mesh of 14×8. With G₁ and G₂ the perfect crystals' ballistic conductances, the specific resistance is 1/G − (1/G₁ + 1/G₂)/2, a formula that takes the arriving electrons' directions to be randomised. 1 fΩ m² is 10⁻¹⁵ Ω m².", "adhesion": "The work of adhesion parts two materials. A bare lead is left with a perfect, pure face, for which any atoms come from or go to its bulk. Each half keeps the stack's plane lattice, and was shaken and relaxed by r²SCAN, with no search for reconstructions. The energies are single points with 18 k-points and 0.15 eV of smearing, extrapolated to none, each with a search for lower electronic states, which tries other magnetic orders in r²SCAN only. PBEsol and RPBE use r²SCAN's structures, scaled evenly to their own mean volume of the two leads."}, "checks_and_errors": {"resistance": "This method missed its lab check. On sharp joins of 27 pairs of elemental metals, the main method differed from the resistances measured in cold, mostly sputtered multilayers by a factor of 1.8 on average, with 16 too high, and several off by over threefold. A magnet counted by a quarter of the sum of its two spins' resistances. Without the 4 pairs that mix most in those samples the mean factor was 1.6. Where two pairs' measurements differ by over 75%, it ordered them rightly 83% of the time. Through a layer of h-BN it was many orders of magnitude under the one measurement, whose transferred sheet may not have been in clean contact. We found no usable measurement for a conducting liner, a residue or a compound's join. As a second code, SIESTA with TBtrans repeated 88 of our smaller junctions in PBEsol, on the same structures and by the same formula. Of those, 53 had a liner or residue, and 81 were drawn at random. It gave no result on 2 more. It hadn't finished 2 more. Our DFT code's whole resistance differed from SIESTA's by a median 1.9%, and by at most 17%.", "adhesion": "Works of adhesion missed our lab check, on 12 similar pairs, nearly all with Cu. Clean cells at 0 K differed from the measurements, most of which were made hot, by 99% of their size on average (10 too high).", "our_tests_of_these_stacks": "In 12 stacks, longer leads with refined k-points moved the resistance by under 4%, but by 9% through graphene. In eight, denser k-points moved the work by under 1%. Relaxing 4 Å more of each lead moved the work by up to 3%, and the resistance by up to 4% in six joins and by 5, 9 and 21% through three crystalline films. In 12 joins drawn at random, a search of twice the effort from another seed found a form over 0.01 J/m² lower once, by 0.02 J/m². Another orientation can change both values far more.", "limits": "A real join is often rough, mixed or contaminated. A small repeat has no widely spaced misfit dislocations, and fixes the crystals' orientation and strain."}, "layers_in_r²SCAN": {"lower V": {"crystal": "bcc", "surface_cells": 15, "principal_strains_in_the_plane_percent": [-0.8, -1.8], "strain_along_the_normal_percent": 1.9}, "upper Ir": {"crystal": "fcc", "surface_cells": 14, "principal_strains_in_the_plane_percent": [1.8, 0.8], "strain_along_the_normal_percent": -0.7, "least_angle_between_its_closest_rows_and_those_of_the_crystal_below_deg": 0}, "atoms_added_to_the_lower_and_the_upper_lead's_perfect_face": [0, 0]}, "resistance": {"by_method": {"r²SCAN": {"specific_resistance_fOhm_m2": 0.731, "conductance_per_fOhm_m2": 0.8054, "perfect_crystal's_ballistic_conductance_per_fOhm_m2": {"lower V": 2.09, "upper Ir": 1.85}, "percent_of_channels_reflected": {"lower V": 61.4, "upper Ir": 56.4}, "percent_that_must_reflect_for_want_of_a_channel_at_the_same_wavevector_of_this_cell": {"lower V": 13.0, "upper Ir": 2.0}, "change_in_the_resistance_on_every_other_k_point_percent": 1.8}, "PBEsol": {"specific_resistance_fOhm_m2": 0.692, "conductance_per_fOhm_m2": 0.8387, "perfect_crystal's_ballistic_conductance_per_fOhm_m2": {"lower V": 2.14, "upper Ir": 1.87}, "percent_of_channels_reflected": {"lower V": 60.9, "upper Ir": 55.1}, "percent_that_must_reflect_for_want_of_a_channel_at_the_same_wavevector_of_this_cell": {"lower V": 14.0, "upper Ir": 1.0}, "change_in_the_resistance_on_every_other_k_point_percent": 1.8}, "LAK": {"specific_resistance_fOhm_m2": 0.777, "conductance_per_fOhm_m2": 0.7682, "perfect_crystal's_ballistic_conductance_per_fOhm_m2": {"lower V": 2.01, "upper Ir": 1.81}, "percent_of_channels_reflected": {"lower V": 61.8, "upper Ir": 57.6}, "percent_that_must_reflect_for_want_of_a_channel_at_the_same_wavevector_of_this_cell": {"lower V": 12.0, "upper Ir": 2.0}, "change_in_the_resistance_on_every_other_k_point_percent": 0.8}, "PBEsol+SOC": {"specific_resistance_fOhm_m2": 0.72, "conductance_per_fOhm_m2": 0.809, "perfect_crystal's_ballistic_conductance_per_fOhm_m2": {"lower V": 2.14, "upper Ir": 1.77}, "percent_of_channels_reflected": {"lower V": 62.2, "upper Ir": 54.2}, "percent_that_must_reflect_for_want_of_a_channel_at_the_same_wavevector_of_this_cell": {"lower V": 18.0, "upper Ir": 0.0}, "change_in_the_resistance_on_every_other_k_point_percent": -1.0}}, "range_across_methods_as_percent_of_their_mean": 11.7, "what_it_adds_to_a_via_of_10_by_10_nm_in_r²SCAN_ohm": 7.31, "specific_resistance_if_the_join_scattered_every_electron_at_random_from_r²SCAN's_leads_fOhm_m2": 0.51, "spin": "These resistances are without spin. "}, "adhesion": {"lower V | upper Ir": {"work_of_adhesion_J_m2": {"r²SCAN": 6.27, "PBEsol": 6.5, "RPBE": 5.47}, "work_functions_of_the_parted_faces_in_r²SCAN_eV": {"lower half": 4.87, "upper half": 5.54}}}, "with_copper_for_comparison": {"V(110) | Cu(111)": {"specific_resistance_fOhm_m2": {"r²SCAN": 0.926, "PBEsol": 0.848, "LAK": 1.03}, "work_of_adhesion_J_m2": {"r²SCAN": 3.39, "PBEsol": 3.68, "RPBE": 2.75}, "notes": ["These resistances are without spin. "]}, "Cu(111) | Ir(111)": {"specific_resistance_fOhm_m2": {"r²SCAN": 0.486, "PBEsol": 0.488, "LAK": 0.503, "PBEsol+SOC": 0.496}, "work_of_adhesion_J_m2": {"r²SCAN": 3.39, "PBEsol": 3.57, "RPBE": 2.62}}}, "bonds_and_charges_in_r²SCAN": {"lower V | upper Ir": {"spacing_of_the_two_first_layers_A": 2.13, "their_ranges_of_heights_A": [0.08, 0.09], "pairs_of_the_two_materials": {"V-Ir": {"shortest_A": 2.49, "within_3.43_A": {"per_nm2": 54.4, "mean_A": 2.75}}}, "atoms_at_the_interface": {"lower V": {"V": {"atoms": 15, "mean_bader_charge_e": 0.41, "mean_hirshfeld_moment_muB": 0.0}}, "upper Ir": {"Ir": {"atoms": 14, "mean_bader_charge_e": -0.48, "mean_hirshfeld_moment_muB": 0.0}}}}, "the leads' deeper relaxed planes": {"lower V": {"V": {"atoms": 30, "mean_bader_charge_e": 0.03, "mean_hirshfeld_moment_muB": 0.01}}, "upper Ir": {"Ir": {"atoms": 28, "mean_bader_charge_e": -0.01, "mean_hirshfeld_moment_muB": 0.0}}}, "net_bader_charge_e_per_nm2": {"lower V": 7.5, "upper Ir": -7.5}}, "notes": ["r²SCAN found moments of up to 1.7 μB in the stack and 1.7 μB in the lower half, counting the slab's far faces.", "RPBE found moments of up to 0.6 μB in the stack and 0.7 μB in the lower half, counting the slab's far faces."], "structure": {"about": "The relaxed slab. Its first 30 atoms and its next 28 are perfect crystal, which the lower and the upper lead continue.", "cell_A": [[7.2494, 0.0, 0.0], [0.0, 12.6868, 0.0], [0.0, 0.0, 33.0]], "atoms_A": [["V", 4.833, 9.304, 8.65], ["V", 0.0, 10.149, 8.65], ["V", 2.416, 10.995, 8.65], ["V", 4.833, 11.841, 8.65], ["V", 0.0, 0.0, 8.65], ["V", 2.416, 0.846, 8.65], ["V", 4.833, 1.692, 8.65], ["V", 0.0, 2.537, 8.65], ["V", 2.416, 3.383, 8.65], ["V", 4.833, 4.229, 8.65], ["V", 0.0, 5.075, 8.65], ["V", 2.416, 5.92, 8.65], ["V", 4.833, 6.766, 8.65], ["V", 0.0, 7.612, 8.65], ["V", 2.416, 8.458, 8.65], ["V", 6.041, 8.458, 6.5], ["V", 1.208, 9.304, 6.5], ["V", 3.625, 10.149, 6.5], ["V", 6.041, 10.995, 6.5], ["V", 1.208, 11.841, 6.5], ["V", 3.625, 0.0, 6.5], ["V", 6.041, 0.846, 6.5], ["V", 1.208, 1.692, 6.5], ["V", 3.625, 2.537, 6.5], ["V", 6.041, 3.383, 6.5], ["V", 1.208, 4.229, 6.5], ["V", 3.625, 5.075, 6.5], ["V", 6.041, 5.92, 6.5], ["V", 1.208, 6.766, 6.5], ["V", 3.625, 7.612, 6.5], ["Ir", 6.906, 12.642, 23.828], ["Ir", 4.317, 11.736, 23.828], ["Ir", 1.728, 10.83, 23.828], ["Ir", 6.388, 9.924, 23.828], ["Ir", 3.799, 9.018, 23.828], ["Ir", 1.21, 8.111, 23.828], ["Ir", 5.87, 7.205, 23.828], ["Ir", 3.281, 6.299, 23.828], ["Ir", 0.692, 5.393, 23.828], ["Ir", 5.353, 4.487, 23.828], ["Ir", 2.764, 3.58, 23.828], ["Ir", 0.175, 2.674, 23.828], ["Ir", 4.835, 1.768, 23.828], ["Ir", 2.246, 0.862, 23.828], ["Ir", 0.689, 1.166, 26.033], ["Ir", 5.349, 0.26, 26.033], ["Ir", 2.76, 12.041, 26.033], ["Ir", 0.171, 11.134, 26.033], ["Ir", 4.831, 10.228, 26.033], ["Ir", 2.242, 9.322, 26.033], ["Ir", 6.903, 8.416, 26.033], ["Ir", 4.314, 7.51, 26.033], ["Ir", 1.724, 6.603, 26.033], ["Ir", 6.385, 5.697, 26.033], ["Ir", 3.796, 4.791, 26.033], ["Ir", 1.207, 3.885, 26.033], ["Ir", 5.867, 2.979, 26.033], ["Ir", 3.278, 2.072, 26.033], ["V", 1.094, 11.907, 15.022], ["V", 3.525, 0.049, 15.018], ["V", 5.958, 0.873, 15.017], ["V", 1.145, 1.696, 15.024], ["V", 3.592, 2.519, 15.035], ["V", 6.054, 3.348, 15.053], ["V", 1.278, 4.18, 15.071], ["V", 3.757, 5.019, 15.085], ["V", 6.233, 5.877, 15.094], ["V", 1.432, 6.749, 15.096], ["V", 3.82, 7.614, 15.094], ["V", 6.133, 8.483, 15.077], ["V", 1.168, 9.355, 15.05], ["V", 3.511, 10.207, 15.04], ["V", 5.915, 11.06, 15.029], ["V", 2.336, 10.991, 12.913], ["V", 4.748, 11.841, 12.904], ["V", 7.172, 0.007, 12.897], ["V", 2.361, 0.853, 12.894], ["V", 4.801, 1.701, 12.894], ["V", -0.003, 2.546, 12.905], ["V", 2.447, 3.388, 12.918], ["V", 4.892, 4.231, 12.933], ["V", 0.088, 5.069, 12.945], ["V", 2.522, 5.913, 12.949], ["V", 4.939, 6.761, 12.953], ["V", 0.086, 7.601, 12.946], ["V", 2.453, 8.444, 12.939], ["V", 4.812, 9.287, 12.933], ["V", 7.187, 10.137, 12.918], ["V", 3.609, 10.131, 10.786], ["V", 6.018, 10.973, 10.777], ["V", 1.181, 11.834, 10.777], ["V", 3.599, 12.672, 10.775], ["V", 6.02, 0.848, 10.767], ["V", 1.197, 1.693, 10.774], ["V", 3.625, 2.538, 10.775], ["V", 6.05, 3.397, 10.787], ["V", 1.23, 4.231, 10.794], ["V", 3.653, 5.088, 10.796], ["V", 6.074, 5.929, 10.804], ["V", 1.242, 6.767, 10.796], ["V", 3.648, 7.615, 10.795], ["V", 6.051, 8.443, 10.788], ["V", 1.204, 9.293, 10.779], ["Ir", 3.825, 9.064, 17.231], ["Ir", 1.191, 8.148, 17.235], ["Ir", 5.814, 7.231, 17.23], ["Ir", 3.215, 6.336, 17.213], ["Ir", 0.636, 5.442, 17.197], ["Ir", 5.313, 4.535, 17.186], ["Ir", 2.743, 3.626, 17.174], ["Ir", 0.175, 2.717, 17.161], ["Ir", 4.862, 1.805, 17.148], ["Ir", 2.302, 0.89, 17.141], ["Ir", 6.984, 12.661, 17.141], ["Ir", 4.404, 11.75, 17.152], ["Ir", 1.811, 10.855, 17.173], ["Ir", 6.449, 9.967, 17.203], ["Ir", 4.871, 10.215, 19.447], ["Ir", 2.273, 9.298, 19.451], ["Ir", 6.918, 8.387, 19.458], ["Ir", 4.318, 7.481, 19.467], ["Ir", 1.722, 6.579, 19.466], ["Ir", 6.377, 5.677, 19.457], ["Ir", 3.784, 4.774, 19.442], ["Ir", 1.197, 3.871, 19.43], ["Ir", 5.864, 2.965, 19.423], ["Ir", 3.284, 2.06, 19.421], ["Ir", 0.704, 1.156, 19.423], ["Ir", 5.373, 0.253, 19.429], ["Ir", 2.792, 12.037, 19.438], ["Ir", 0.209, 11.129, 19.445], ["Ir", 5.889, 11.439, 21.645], ["Ir", 3.297, 10.532, 21.647], ["Ir", 0.703, 9.624, 21.65], ["Ir", 5.358, 8.716, 21.655], ["Ir", 2.764, 7.808, 21.659], ["Ir", 0.173, 6.898, 21.661], ["Ir", 4.832, 5.988, 21.66], ["Ir", 2.243, 5.08, 21.657], ["Ir", 6.904, 4.175, 21.652], ["Ir", 4.317, 3.272, 21.648], ["Ir", 1.732, 2.369, 21.644], ["Ir", 6.396, 1.465, 21.642], ["Ir", 3.811, 0.561, 21.642], ["Ir", 1.226, 12.343, 21.643]]}, "run_times": ["r²SCAN relaxation of a bulk crystal, in our DFT code (1 atoms): 13 s on 16 vCPUs (Intel Xeon).", "r²SCAN relaxation of a bulk crystal, in our DFT code (1 atoms): 6 s on 8 vCPUs (AMD EPYC).", "r²SCAN relaxation of the bulk crystals on their common plane lattice, in our DFT code (1 atoms): 54 s on 16 vCPUs (AMD EPYC).", "search for the stack's forms with the learned potentials PET-MAD-XS and PET-MAD, 2 runs (145 atoms): 421 to 513 s each on 16 vCPUs (AMD EPYC, Intel Xeon).", "r²SCAN relaxation of the stack, in our DFT code, 3 runs (144 to 145 atoms): 429 to 819 s each on 32 vCPUs (AMD EPYC, Intel Xeon).", "r²SCAN single point of a strained bulk crystal, in our DFT code (1 atoms): 70 s on 16 vCPUs (Intel Xeon).", "r²SCAN single point, in our DFT code, in which at least one calculation stopped for want of memory: 34,174 s on 32 vCPUs (Intel Xeon).", "r²SCAN single point, in our DFT code, 4 runs (75 to 145 atoms): 334 to 1,050 s each on one H100.", "r²SCAN relaxation of the stack, in our DFT code, in which at least one calculation stopped for want of memory (145 atoms): 2,150 s on 32 vCPUs (Intel Xeon).", "r²SCAN relaxation of the stack, in our DFT code (145 atoms): 63 s on one H100.", "r²SCAN relaxation of one of the parted halves, in our DFT code, 3 runs (70 to 75 atoms): 151 to 756 s each on 16 vCPUs (AMD EPYC, Intel Xeon).", "r²SCAN single point, in our DFT code, in which at least one calculation stopped for want of memory, 2 runs (75 atoms): 1,240 to 12,629 s each on 16 vCPUs (AMD EPYC, AMD EPYC 9755).", "PBEsol relaxation of a bulk crystal, in our DFT code (1 atoms): 13 s on 16 vCPUs (Intel Xeon).", "PBEsol relaxation of a bulk crystal, in our DFT code (1 atoms): 5 s on 8 vCPUs (AMD EPYC).", "PBEsol single point, in our DFT code, 2 runs (70 to 75 atoms): 491 to 765 s each on 16 vCPUs (AMD EPYC, AMD EPYC 9755).", "RPBE relaxation of a bulk crystal, in our DFT code (1 atoms): 6 s on 16 vCPUs (Intel Xeon).", "RPBE relaxation of a bulk crystal, in our DFT code (1 atoms): 5 s on 8 vCPUs (AMD EPYC).", "RPBE single point, in our DFT code, 2 runs (70 to 75 atoms): 837 to 2,237 s each on 16 vCPUs (AMD EPYC, Intel Xeon).", "r²SCAN single point, in our DFT code (70 atoms): 2,749 s on 16 vCPUs (Intel Xeon).", "PBEsol single point, in our DFT code (145 atoms): 44 s on one H100.", "RPBE single point, in our DFT code (145 atoms): 144 s on one H100.", "r²SCAN transmission in our DFT code, 2 runs (290 atoms): 218 to 3,095 s each on one H100.", "PBEsol transmission in our DFT code (290 atoms): 209 s on one H100.", "LAK transmission in our DFT code (290 atoms): 233 s on one H100.", "PBEsol+SOC transmission in our DFT code (290 atoms): 1,246 s on one H100."]}